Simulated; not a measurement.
{"material": "amorphous Sr₀.₆Hf₀.₄O₁.₄ on Si", "family": "amorphous insulators on silicon, germanium and other cubic channels", "design": {"channel": "Si", "host": "Sr", "guest": "Hf", "share": 0.4, "nitrogen": 0}, "what": "one cell of amorphous Sr₀.₆Hf₀.₄O₁.₄", "formula": "Hf17Sr25O59", "method": "Quenched from the melt with the learned potential PET-MAD, which also gave the vibrations, and relaxed with its cell in r²SCAN (our DFT code). The gap with vibrations is from one snapshot, so its difference from the gap at rest is noisy. A gap is at Γ. It passes over one filled level for every 20 anions, and up to as many empty ones that are spread over fewer than ten atoms. The optical permittivity is from r²SCAN in VASP.", "check_against_measurements": {"summary": "This method failed its check, against internal photoemission from one group on 12 channels and photoemission from seven groups on silicon. Between channels, a change in the insulator's conduction edge over the channel's valence edge was 0.68 eV off (root mean square), where 0.5 was allowed and predicting no change gives 0.70. A change of insulator was 0.69 eV off for electrons, against 0.64, and 0.87 for holes, against 0.92. Without silica, both were about twice as far off as predicting no change. Against internal photoemission, the conduction edges of insulators other than silica lay 0.5 eV too low on silicon, on average, and 0.5 eV too high on germanium. Barriers for holes were 0.7 eV too high on average, and Al₂O₃'s and HfO₂'s on silicon 0.9 to 2.3 eV too high. Nine of the alloy channels weren't compared, SiGe among them. The channel's gap, which the barrier for electrons subtracts, is unchecked, as are the density, the permittivity and the bonds.", "properties": {}}, "caveats": ["By our own rule, a cell is partly crystallised if its cations' strongest Bragg peak is over half a perfect crystal's. Glassy ones have 0.15 to 0.4 of it, and some lie between.", "The hybrid's gaps of these glasses can miss those of real films by about 2 eV either way. Silica's is 9.9 eV against a measured 8.9 (Afanas'ev and Stesmans, 2000)."], "quench_ps": 13.8, "partly_crystallised": false, "density_g_cm3": 5.954, "optical_permittivity_zz": 3.348, "gap_ev": {"r2scan": 3.602, "hse06": 4.581, "dielectric_dependent_pbe0": 5.744, "dielectric_dependent_pbe0_with_vibrations": 5.566}, "cations": {"Hf": {"anions_around": 5.353, "median_bond_angstrom": 2.048}, "Sr": {"anions_around": 5.92, "median_bond_angstrom": 2.548}}, "largest_force_left_ev_angstrom": 0.051, "structure_from_learned_potential": {"lattice_angstrom": [[12.012, 0.0, 0.0], [0.0, 12.012, 0.0], [0.0, 0.0, 12.012]], "sites_fractional": [["Hf", 0.6337, 0.6857, 0.4667], ["Sr", 0.3434, 0.1931, 0.639], ["Sr", 0.4544, 0.5359, 0.2334], ["O", 0.4618, 0.8443, 0.7956], ["Sr", 0.9278, 0.2617, 0.8381], ["O", 0.1453, 0.5662, 0.0573], ["O", 0.6032, 0.1847, 0.0017], ["Sr", 0.6967, 0.2837, 0.1744], ["O", 0.6917, 0.8, 0.5638], ["Sr", 0.2897, 0.7514, 0.7479], ["O", 0.9135, 0.0298, 0.9861], ["Hf", 0.9724, 0.1525, 0.0877], ["O", 0.0634, 0.2531, 0.0044], ["O", 0.9535, 0.2062, 0.4708], ["O", 0.1774, 0.0588, 0.6684], ["Sr", 0.2903, 0.4964, 0.9138], ["O", 0.5638, 0.1865, 0.2856], ["Sr", 0.5847, 0.2676, 0.7998], ["Hf", 0.0617, 0.1629, 0.6073], ["Hf", 0.965, 0.6008, 0.4235], ["Sr", 0.9542, 0.889, 0.2053], ["Sr", 0.0084, 0.4302, 0.1041], ["O", 0.4962, 0.3252, 0.6334], ["O", 0.4864, 0.8639, 0.1604], ["O", 0.9315, 0.4944, 0.2864], ["O", 0.5827, 0.6806, 0.3033], ["O", 0.9576, 0.0003, 0.377], ["Sr", 0.4128, 0.1964, 0.046], ["Hf", 0.5169, 0.982, 0.8613], ["O", 0.4792, 0.7688, 0.4863], ["Sr", 0.7947, 0.5143, 0.6217], ["Sr", 0.5465, 0.3076, 0.4455], ["Hf", 0.9914, 0.7336, 0.7342], ["O", 0.3435, 0.1152, 0.2099], ["Sr", 0.7683, 0.1073, 0.3772], ["O", 0.8198, 0.6686, 0.7831], ["Hf", 0.0538, 0.1344, 0.3395], ["Hf", 0.4497, 0.8033, 0.321], ["O", 0.3427, 0.9279, 0.3542], ["Hf", 0.1155, 0.712, 0.9785], ["O", 0.9605, 0.651, 0.5891], ["O", 0.753, 0.3212, 0.379], ["Hf", 0.2168, 0.4045, 0.4172], ["O", 0.2561, 0.78, 0.9402], ["O", 0.1019, 0.3132, 0.3359], ["O", 0.9032, 0.4519, 0.7899], ["O", 0.0843, 0.2832, 0.7083], ["Sr", 0.4195, 0.4973, 0.6106], ["Sr", 0.7927, 0.8161, 0.9359], ["O", 0.9457, 0.0999, 0.7068], ["O", 0.3739, 0.4187, 0.3731], ["O", 0.1623, 0.121, 0.4612], ["Sr", 0.6054, 0.7125, 0.7428], ["Sr", 0.7575, 0.6097, 0.2014], ["Sr", 0.5535, 0.9554, 0.572], ["O", 0.1075, 0.8031, 0.1176], ["O", 0.1136, 0.6292, 0.8074], ["Sr", 0.4504, 0.7569, 0.9932], ["Hf", 0.7944, 0.0128, 0.7117], ["O", 0.8331, 0.2377, 0.0301], ["O", 0.9422, 0.4431, 0.5097], ["O", 0.4914, 0.0887, 0.7433], ["O", 0.0807, 0.0618, 0.1861], ["O", 0.1369, 0.5488, 0.4174], ["O", 0.7951, 0.6378, 0.4216], ["O", 0.6442, 0.6425, 0.9405], ["O", 0.6181, 0.4622, 0.126], ["Sr", 0.0772, 0.4724, 0.6666], ["O", 0.7409, 0.0339, 0.5616], ["Hf", 0.4492, 0.0732, 0.3259], ["Hf", 0.5559, 0.4915, 0.9765], ["O", 0.4493, 0.3679, 0.9309], ["Hf", 0.8041, 0.5413, 0.889], ["O", 0.4234, 0.571, 0.0397], ["Hf", 0.7401, 0.0997, 0.9885], ["O", 0.9932, 0.7962, 0.8981], ["O", 0.6061, 0.5654, 0.5718], ["O", 0.6751, 0.9198, 0.7857], ["Sr", 0.2706, 0.9472, 0.13], ["O", 0.751, 0.0564, 0.1674], ["O", 0.4424, 0.1214, 0.4812], ["Sr", 0.8756, 0.8478, 0.5014], ["O", 0.3438, 0.6978, 0.2628], ["O", 0.7649, 0.8102, 0.1565], ["O", 0.8991, 0.8806, 0.7085], ["O", 0.8735, 0.5613, 0.0341], ["Sr", 0.1591, 0.6602, 0.245], ["O", 0.6779, 0.4356, 0.8636], ["O", 0.6407, 0.9509, 0.9998], ["Hf", 0.9153, 0.3465, 0.3778], ["O", 0.1161, 0.8229, 0.6676], ["O", 0.9267, 0.2258, 0.241], ["Hf", 0.6477, 0.9221, 0.1703], ["O", 0.4049, 0.5941, 0.7808], ["O", 0.3951, 0.0113, 0.9693], ["O", 0.5845, 0.9517, 0.3332], ["Sr", 0.1965, 0.9311, 0.5054], ["O", 0.7531, 0.137, 0.8231], ["O", 0.2414, 0.3836, 0.5737], ["Sr", 0.0678, 0.9764, 0.8167], ["O", 0.0027, 0.7455, 0.3539]]}, "structure_after_r2scan": {"lattice_angstrom": [[11.628, 0.115, -0.02], [0.115, 12.463, -0.009], [-0.02, -0.009, 11.873]], "sites_fractional": [["Hf", 0.6267, 0.6829, 0.4696], ["Sr", 0.3391, 0.1873, 0.6348], ["Sr", 0.4494, 0.5469, 0.2306], ["O", 0.4569, 0.8494, 0.7937], ["Sr", 0.9346, 0.257, 0.8431], ["O", 0.1355, 0.5779, 0.0637], ["O", 0.6051, 0.1924, 0.0113], ["Sr", 0.6898, 0.3028, 0.1675], ["O", 0.7009, 0.7949, 0.5518], ["Sr", 0.2967, 0.7409, 0.74], ["O", 0.9288, 0.0438, 0.986], ["Hf", 0.9857, 0.1587, 0.0917], ["O", 0.0763, 0.262, 0.0114], ["O", 0.9553, 0.1975, 0.4722], ["O", 0.1854, 0.0569, 0.6722], ["Sr", 0.2651, 0.4998, 0.9212], ["O", 0.5756, 0.1797, 0.2821], ["Sr", 0.5931, 0.2625, 0.8081], ["Hf", 0.0636, 0.1588, 0.6107], ["Hf", 0.9438, 0.589, 0.4296], ["Sr", 0.9532, 0.8989, 0.2095], ["Sr", 0.0103, 0.4324, 0.1074], ["O", 0.5681, 0.3329, 0.6222], ["O", 0.4834, 0.8622, 0.1537], ["O", 0.9227, 0.4802, 0.2857], ["O", 0.5805, 0.6892, 0.3022], ["O", 0.0092, 0.9894, 0.3963], ["Sr", 0.4012, 0.2039, 0.0381], ["Hf", 0.5121, 0.9841, 0.8573], ["O", 0.4735, 0.783, 0.4875], ["Sr", 0.7405, 0.4447, 0.6041], ["Sr", 0.5329, 0.3062, 0.4305], ["Hf", 0.9938, 0.7317, 0.7335], ["O", 0.3454, 0.1222, 0.2055], ["Sr", 0.7627, 0.1141, 0.3739], ["O", 0.8291, 0.6708, 0.7899], ["Hf", 0.07, 0.1359, 0.3464], ["Hf", 0.4462, 0.809, 0.3196], ["O", 0.3411, 0.9389, 0.3448], ["Hf", 0.1162, 0.722, 0.9848], ["O", 0.9644, 0.654, 0.5861], ["O", 0.7481, 0.3204, 0.3857], ["Hf", 0.2187, 0.4071, 0.4217], ["O", 0.2508, 0.7937, 0.9313], ["O", 0.1053, 0.3121, 0.3446], ["O", 0.8915, 0.4385, 0.7839], ["O", 0.0905, 0.2809, 0.7026], ["Sr", 0.4407, 0.4722, 0.6685], ["Sr", 0.7895, 0.8152, 0.9327], ["O", 0.9512, 0.0974, 0.7165], ["O", 0.3665, 0.4137, 0.3478], ["O", 0.1828, 0.1372, 0.4715], ["Sr", 0.614, 0.7192, 0.7398], ["Sr", 0.754, 0.6125, 0.1916], ["Sr", 0.5604, 0.9525, 0.5672], ["O", 0.1087, 0.8084, 0.1244], ["O", 0.1174, 0.6283, 0.8081], ["Sr", 0.4457, 0.7528, 0.9883], ["Hf", 0.7995, 0.0116, 0.7139], ["O", 0.8359, 0.2376, 0.038], ["O", 0.9346, 0.4347, 0.5143], ["O", 0.4919, 0.0939, 0.7422], ["O", 0.0907, 0.0646, 0.1892], ["O", 0.128, 0.5423, 0.418], ["O", 0.7701, 0.5957, 0.4269], ["O", 0.6434, 0.6466, 0.9413], ["O", 0.6052, 0.4698, 0.108], ["Sr", 0.0641, 0.4694, 0.668], ["O", 0.7541, 0.0256, 0.5579], ["Hf", 0.4529, 0.0747, 0.3219], ["Hf", 0.535, 0.5072, 0.9543], ["O", 0.4349, 0.3771, 0.9057], ["Hf", 0.7972, 0.5396, 0.8781], ["O", 0.402, 0.5737, 0.0423], ["Hf", 0.7446, 0.1017, 0.999], ["O", 0.9923, 0.7971, 0.9012], ["O", 0.5845, 0.5814, 0.5879], ["O", 0.6724, 0.9207, 0.7769], ["Sr", 0.2716, 0.9549, 0.128], ["O", 0.7652, 0.0407, 0.1695], ["O", 0.4489, 0.1247, 0.4783], ["Sr", 0.8905, 0.8505, 0.5039], ["O", 0.3356, 0.7059, 0.273], ["O", 0.7651, 0.8087, 0.1472], ["O", 0.9026, 0.8807, 0.7134], ["O", 0.8638, 0.5404, 0.0282], ["Sr", 0.1465, 0.663, 0.2549], ["O", 0.6572, 0.4533, 0.8345], ["O", 0.6394, 0.9611, 0.9961], ["Hf", 0.9167, 0.3413, 0.3795], ["O", 0.1215, 0.8203, 0.665], ["O", 0.9315, 0.2164, 0.2491], ["Hf", 0.6477, 0.92, 0.1657], ["O", 0.4274, 0.5996, 0.8192], ["O", 0.3879, 0.0239, 0.964], ["O", 0.587, 0.9533, 0.3287], ["Sr", 0.2009, 0.9384, 0.5046], ["O", 0.7526, 0.1295, 0.8305], ["O", 0.266, 0.3911, 0.5795], ["Sr", 0.0821, 0.967, 0.819], ["O", 0.9634, 0.7269, 0.345]]}, "run_times": ["r²SCAN and HSE06 on the channel's crystal in our DFT code (8 atoms): 26 s on 16 vCPUs (Intel Xeon).", "melt, quench and vibrations of the glass with PET-MAD, 6 runs (101 atoms): 1,459 to 1,551 s each on 4 vCPUs (AMD EPYC).", "r²SCAN relaxation of the glass in our DFT code, 6 runs (101 atoms): 190 to 636 s each on 16 vCPUs (AMD EPYC, Intel Xeon).", "levels of the glass in our DFT code, once with HSE06 and twice with dielectric-dependent PBE0, 6 runs (101 atoms): 449 to 887 s each on 16 vCPUs (AMD EPYC, Intel Xeon).", "melt and quench of the insulator on the channel with PET-MAD, 10 runs (212 atoms): 566 to 1,265 s each on 16 vCPUs (AMD EPYC, Intel Xeon).", "r²SCAN relaxation of the stack in our DFT code, 10 runs (212 atoms): 195 to 474 s each on 16 vCPUs (AMD EPYC, Intel Xeon)."]}